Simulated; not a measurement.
{"formula": "Pt2HfO6", "space_group": "P-31m", "property": "band gap under pressure", "method": {"name": "r²SCAN, from cells of slightly less and more volume with the shape and atoms relaxed, at 0 K", "program": "dft", "known_error": "In our tests of r²SCAN on nine mostly stiff crystals without moments, the gap's dE/d ln V was on average 1.0 eV from the measured one and its dE/dP 7 meV per GPa, though a soft crystal's error per GPa can be many times that."}, "notes": ["The slopes leave out spin–orbit coupling, which can change them.", "The remaining notes are on the crystal's structure and ground state.", "In our tests on compounds of Rh, Ir, Pd, Pt or Au with oxygen or a halogen, the gap in r²SCAN was typically 30 to 50% narrower than HSE06's, which may itself be too wide.", "With spin–orbit coupling a gap in r²SCAN is usually too narrow, so it needn't be nearer the real one than the gap without."], "values": {"gap_slope_with_pressure_meV_per_GPa": 8.2, "gap_slope_with_log_volume_eV": -1.79, "least_direct_gap_slope_with_log_volume_eV": -1.72, "hydrostatic_bulk_modulus_GPa": 218}, "structure": {"cell": {"a": 5.187, "c": 4.394}, "sites": [["Pt", "2c", "1/3", "2/3", 0], ["Hf", "1b", 0, 0, 0.5], ["O", "6k", 0.3394, 0, 0.2384]], "relaxed_in": "r²SCAN", "starting_structure": "a calculated one from the Alexandria database"}, "ground_state": {"method": "r²SCAN", "program": "dft", "energy_above_hull_meV_per_atom": 69, "band_gap_eV": 2.04, "band_gap_with_spin_orbit_eV": 1.84, "magnetic_order": "none"}, "notes_on_the_results": {"notes": ["With 2% less and more volume (steps of 0.02 in ln V), and the shape and atoms relaxed, the pressure changes by +4.51 and −4.22 GPa, which is a bulk modulus of 218 GPa. Each 1% of volume changes a by 0.14% and c by 0.73%.", "The r²SCAN gap changes by +36 meV when squeezed and by −36 meV when stretched, so dE/d ln V is −1.79 eV and dE/dP is 8.2 meV per GPa.", "The least direct gap changes by +34 meV when squeezed and by −35 meV when stretched, so its dE/d ln V is −1.72 eV and its dE/dP is 7.9 meV per GPa."]}, "run_times": {"this_property": ["r²SCAN relaxation in a fixed cell, 5 runs (9 atoms, 441 k-points): from 4 s (3 steps) to 8 s (1 step) on 16 vCPUs (AMD EPYC), summing to 35 s.", "r²SCAN single point with band energies, 3 runs (9 atoms, 96 k-points, bands at 50 k-points): 10 to 12 s each on 4 vCPUs (AMD EPYC), summing to 33 s.", "Together these used 12 vCPU-minutes."]}}